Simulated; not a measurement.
{"subject": "A substitution in water: the Si–O bond of C[Si](C)(C)[O:2][Si:1](C)(C)C, attacked in water by H₃O⁺ (hydrolysis), with 3 further water molecules", "context": "The etchant is met in acid baths. Clusters and etchants are crossed systematically, so this needn't be a workable etch, and one step's rate isn't a film's etch rate.", "cluster_smiles": "C[Si](C)(C)[O:2][Si:1](C)(C)C", "etchant_smiles": "[OH3+:3]", "numbered_atoms": "1 is the centre, 2 leaves it, and 3 or an atom like it attacks. Protons on N, O, S and halogens are free to move, so the names are of the starting forms.", "total_charge": 1, "method": {"search": "A learned potential (OrbMol-v2), with a correction for the solvent that we fitted to DFT, searched at random for the complexes, intermediates and saddles, with protons passing directly or by way of the other molecules. It kept only paths on which the named etchant breaks the named bond, though a water may bind the centre too, and which leave the cluster's other bonds whole. So an attack by another of the molecules, on another bond or on a capping group may be faster. Most of that search ran on a quicker network that we taught to copy the potential, which then refined the lowest. All structures are closed shells, so no path by way of radicals, or of the solid's own electrons and holes, was searched.", "structures_and_vibrations": "B3LYP-D4 in PySCF, in a C-PCM continuum of water with SMD's radii (but at least 2 Å for metals), then converged the lowest candidates, followed each saddle downhill to both its ends by relaxations in short steps, and gave the vibrations, by differences of its forces. Its basis is def2-SVP on H to F, and def2-TZVP on heavier atoms without the main groups' f functions, with diffuse functions on N, chalcogens and halogens. Every structure, vibration and energy here is from DFT or beyond. ", "energies": "Final energies are single points by PySCF, in the def2-TZVPD basis with density fitting, in SMD's continuum of water at 25 °C, with SMD18's radii for Br and I and at least 2 Å for each metal. Elements past Kr have def2's scalar-relativistic core potentials, and there is no other relativity, no spin–orbit coupling and no counterpoise correction. The second continuum is C-PCM, with 1.2 times the van der Waals radii (1.32 Å for H, and at least 2.4 Å for metals) and no surface tensions. The values in a vacuum are on the same structures. There most ions with two or more negative charges don't bind their last electrons, which only the basis holds in. CCSD(T) is a composite estimate of its basis limit in a vacuum, with ωB97M-V's solvation energy added: Hartree–Fock in quadruple zeta, MP2's correlation extrapolated from triple and quadruple zeta (both by PySCF), and Psi4's DLPNO-CCSD(T) less its local MP2 in triple zeta, with its normal cut-offs, but for a tight one on pairs and looser ones on triples. The bases are jun-cc-pV(n+d)Z for H, B to F and Al to Cl, cc-pwCVnZ for the d block, and aug-cc-pwCVnZ less its highest diffuse shell for the heavier p block, with core potentials from Cu on. The d block's outer cores and the heavier p block's d shells are correlated, and other cores are frozen. On 14 small reactions of ours, the local approximation was 0.014 eV (0.6% of their mean size) from canonical CCSD(T) on average, and at most 0.04 eV (3%), and bound every complex a little too weakly. ωB97M-V was repeated in def2-QZVPPD, as a check of the basis. Psi4 repeated ωB97M-V as a second code, with PCMSolver's IEF-PCM on the same spheres, in the median of five tilings. It began from PySCF's orbitals in a small basis, and took from PySCF SMD's surface tensions and any core potentials' integrals.", "charges_and_bond_orders": "Charges, Wiberg's bond orders (both in intrinsic atomic orbitals) and frontier levels are ωB97M-V's in SMD. Atoms are numbered by their lines in that point's own structure, and angles are in degrees.", "free_energies": "A free energy adds to each method's energy the zero-point and thermal terms of a rigid rotor and harmonic oscillator, with Grimme's free-rotor entropy for soft modes, at 1 mol/L. Each state is the lowest arrangement that was found for it, with no symmetry number or entropy of conformers, so values are for one bond. Changes of conformer and of hydrogen bonds, the moves of protons away from an intermediate's centre or within the reactants' and products' complexes, and a metal's uptake of water are all taken to be fast.", "barriers_and_rates": "The barrier is the largest rise in free energy along the path, from the separate reactants, their complex, or any intermediate that is reached before that rise's top. B3LYP-D4, with estimated thermal terms, judges which minima off the path are so reached. But where such a minimum seemed deep enough to raise the barrier, and its way in lay within about 30 kJ/mol of that top, ωB97M-V at 25 °C settles it for all methods. Every method's barrier is along the path that is lowest by ωB97M-V, which needn't be its own lowest. Rates are Eyring's, with no tunnelling or recrossing. The continuum is that of pure water at 25 °C at every temperature, which is a rough stand-in for a hot or concentrated bath, and its own entropy is counted in the energy. Bringing molecules together costs a gas's entropy here, so a barrier from the separate reactants probably grows too fast with temperature, by roughly 15 kJ/mol in 100 K, and these rates give no reliable activation energy."}, "known_errors": "These calculations missed their check against measurements, in every method. On 31 measured rates of molecules in water, ωB97M-V's barriers are 13 kJ/mol (17%) off on average, which is over a hundredfold in rate. It orders 49 of 53 clearly different pairs of molecules' rates rightly, but its differences are about as far off as the measured ones are large. Against 19 etch rates of Si, Ge and their compounds, each taken as one site's barrier, it's 27 kJ/mol (30%) off, and orders only 16 of 21 clear pairs rightly, so it doesn't predict selectivities. Its 22 activation energies are 30 kJ/mol (51%) too low on average. No molecule tested an oxidation, fluoride's attack on Si, or any bond of Si or Ge but Si–O, and nothing tested HfO₂, ZrO₂, a low-k film or any III–V compound but AlN. For Si–O bonds, ωB97M-V's barriers are 13 kJ/mol (19%) too high on average for four methylsiloxanes with H₃O⁺ and OH⁻, but 30 (30%) too low against six etch rates of silica. H₃O⁺ has to stay beside the bond, and one of its own few waters attacks, so its barrier is probably higher than in a bath. Water's own path also runs in such a bath, so a barrier above water's doesn't mean that this etchant slows the step. In our own tests, three new searches in place of the one, with an earlier and less thorough way of following them up, moved 102 barriers by 4 kJ/mol (6%) on average, 13 of them by over 10, and by at most 26. Converging and vibrating the structures again in a triple-zeta basis on every atom moved 21 smaller cases' barriers by 1.2 kJ/mol (1.4%) on average, and by at most 4. The forces leave out the grid's response. Adding it, on a finer grid, moved 34 structures' free energies by 0.3 kJ/mol on average (0.4% of a typical barrier), and by at most 3.", "separate_reactants": {"about": "The zero of every level is the cluster alone at 1 mol/L, and the etchant together with its waters at 1 mol/L, each in the continuum.", "cluster": {"centre": "Si6", "centre's_charge": 1.59, "centre's_neighbours": [{"atoms": "Si6–O5", "group": "O(Si), which leaves", "length_ang": 1.661, "bond_order": 0.73, "charge": -0.99, "hydrogen_bonds_accepted": 0}, {"atoms": "Si6–C7", "group": "CH₃", "length_ang": 1.869, "bond_order": 0.81, "charge": -0.92, "angle_from_the_leaving_atom": 109}, {"atoms": "Si6–C8", "group": "CH₃", "length_ang": 1.868, "bond_order": 0.82, "charge": -0.91, "angle_from_the_leaving_atom": 109}, {"atoms": "Si6–C9", "group": "CH₃", "length_ang": 1.865, "bond_order": 0.83, "charge": -0.91, "angle_from_the_leaving_atom": 107}], "highest_filled_eV": -9.89, "lowest_empty_eV": 1.028}, "etchant_with_its_waters": {"molecules": "H₃O⁺ + 3 H₂O", "highest_filled_eV": -12.24, "imaginary_modes_counted_as_real_per_cm": ["30i"]}}, "mechanism": "direct: no adduct of the new group was found to lie on the path", "lowest_path_found": [{"point": "the reactants' complex", "molecules": "Si₂C₆H₁₈O + H₃O⁺ + 3 H₂O", "free_energy_at_25_C_kJ_per_mol": {"ωB97M-V": 29.7, "PBE0-D3(BJ)": 24.7, "r²SCAN-D4": 25.7, "LC-ωPBE-D3(BJ)": 28.4, "ωB97M-V in C-PCM": 38.2}, "energy_without_thermal_terms_by_ωB97M-V_kJ_per_mol": -38.9, "centre": "Si6", "centre's_charge": 1.56, "centre's_neighbours": [{"atoms": "Si6–O5", "group": "O(Si), which leaves", "length_ang": 1.693, "bond_order": 0.68, "charge": -0.96, "hydrogen_bonds_accepted": 2}, {"atoms": "Si6–C7", "group": "CH₃", "length_ang": 1.863, "bond_order": 0.84, "charge": -0.91, "angle_from_the_leaving_atom": 109}, {"atoms": "Si6–C8", "group": "CH₃", "length_ang": 1.863, "bond_order": 0.84, "charge": -0.91, "angle_from_the_leaving_atom": 108}, {"atoms": "Si6–C9", "group": "CH₃", "length_ang": 1.863, "bond_order": 0.85, "charge": -0.9, "angle_from_the_leaving_atom": 106}], "imaginary_modes_counted_as_real_per_cm": ["15i"]}, {"point": "saddle 1", "what": "Between the two ends of its descents, Si6–O11 forms and Si6–O5 breaks.", "unstable_mode_per_cm": "79i", "that_mode_mostly_changes": ["Si6–O11"], "free_energy_at_25_C_kJ_per_mol": {"ωB97M-V": 83.5, "PBE0-D3(BJ)": 91.6, "r²SCAN-D4": 94.6, "LC-ωPBE-D3(BJ)": 88.4, "ωB97M-V in C-PCM": 87.1}, "energy_without_thermal_terms_by_ωB97M-V_kJ_per_mol": 27.8, "centre": "Si6", "centre's_charge": 1.51, "centre's_neighbours": [{"atoms": "Si6–O5", "group": "OH(Si), which leaves", "length_ang": 1.859, "bond_order": 0.46, "charge": -0.81, "hydrogen_bonds_accepted": 0}, {"atoms": "Si6–C7", "group": "CH₃", "length_ang": 1.865, "bond_order": 0.87, "charge": -0.88, "angle_from_the_leaving_atom": 95}, {"atoms": "Si6–C8", "group": "CH₃", "length_ang": 1.868, "bond_order": 0.87, "charge": -0.88, "angle_from_the_leaving_atom": 97}, {"atoms": "Si6–C9", "group": "CH₃", "length_ang": 1.864, "bond_order": 0.87, "charge": -0.88, "angle_from_the_leaving_atom": 99}, {"atoms": "Si6–O11", "group": "OH₂", "length_ang": 2.454, "bond_order": 0.16, "charge": -0.78, "hydrogen_bonds_accepted": 0, "angle_from_the_leaving_atom": 178}], "other_imaginary_modes_counted_as_real_per_cm": ["133i", "68i"]}, {"point": "the products' complex", "molecules": "2 SiC₃H₁₀O + H₃O⁺ + 2 H₂O", "energy_without_thermal_terms_by_ωB97M-V_kJ_per_mol": -21.4, "centre": "Si6", "centre's_charge": 1.58, "centre's_neighbours": [{"atoms": "Si6–O5", "group": "OH(Si), which leaves", "length_ang": 3.838, "bond_order": 0, "charge": -0.85, "hydrogen_bonds_accepted": 1}, {"atoms": "Si6–C7", "group": "CH₃", "length_ang": 1.859, "bond_order": 0.85, "charge": -0.9}, {"atoms": "Si6–C8", "group": "CH₃", "length_ang": 1.862, "bond_order": 0.84, "charge": -0.91}, {"atoms": "Si6–C9", "group": "CH₃", "length_ang": 1.861, "bond_order": 0.84, "charge": -0.91}, {"atoms": "Si6–O13", "group": "OH", "length_ang": 1.707, "bond_order": 0.67, "charge": -0.84, "hydrogen_bonds_accepted": 2}]}], "barrier": {"range_over_the_methods_kJ_per_mol": 11.1, "that_range_as_percent_of_ωB97M-V's_barrier": 13, "by_ωB97M-V_it_runs": "from the separate reactants to saddle 1", "its_parts_by_ωB97M-V_kJ_per_mol": {"energy_in_a_vacuum": -7.8, "the_continuum": 35.6, "zero_point_energy": 6.8, "thermal_enthalpy": 3.7, "minus_T_times_entropy": 45.3}, "the_same_rise_in_repeats_kJ_per_mol": {"ωB97M-V/def2-QZVPPD": 84.9, "ωB97M-V by Psi4": 83.2}}, "rates": [{"celsius": 25, "barrier_by_ωB97M-V_kJ_per_mol": 83.5, "log10_of_the_rate_per_second_with_1_mol_per_L_of_etchant": {"ωB97M-V": -1.8, "PBE0-D3(BJ)": -3.3, "r²SCAN-D4": -3.8, "LC-ωPBE-D3(BJ)": -2.7, "ωB97M-V in C-PCM": -2.5}, "log10_of_the_dilute_rate_constant_from_the_separate_reactants_by_ωB97M-V_L_per_mol_s": -1.8}, {"celsius": 80, "barrier_by_ωB97M-V_kJ_per_mol": 92.4, "log10_of_the_rate_per_second_with_1_mol_per_L_of_etchant": {"ωB97M-V": -0.8, "PBE0-D3(BJ)": -2.0, "r²SCAN-D4": -2.4, "LC-ωPBE-D3(BJ)": -1.5, "ωB97M-V in C-PCM": -1.3}}, {"celsius": 160, "barrier_by_ωB97M-V_kJ_per_mol": 105.2, "log10_of_the_rate_per_second_with_1_mol_per_L_of_etchant": {"ωB97M-V": 0.3, "PBE0-D3(BJ)": -0.7, "r²SCAN-D4": -1.1, "LC-ωPBE-D3(BJ)": -0.3, "ωB97M-V in C-PCM": -0.2}}], "net_reaction": {"about": "That bond's reaction with the neutral reagent, between separate molecules in the continuum with no explicit water, each at 1 mol/L but for water, which is pure. Against eight measured equilibria, ωB97M-V's net reactions are 28 kJ/mol (109%) too favourable for the four in which HF replaces a borate's OH, and 6 (47%) off on average for the rest.", "smiles": "C[Si](C)(C)O[Si](C)(C)C + O >> C[Si](C)(C)O + C[Si](C)(C)O", "free_energy_at_25_C_kJ_per_mol": {"ωB97M-V": 5.7, "PBE0-D3(BJ)": 6.6, "r²SCAN-D4": 4.2, "LC-ωPBE-D3(BJ)": 9.1, "CCSD(T)": 7.3, "ωB97M-V in C-PCM": 4.8}, "energy_without_thermal_terms_by_ωB97M-V_kJ_per_mol": 26.1}, "other_saddles_or_held_points": {"about": "These are the structures' own B3LYP-D4 energies, with no thermal terms, above the reactants' complex. None is on the paths above.", "list": [{"between": ["the reactants' complex", "an adduct"], "is_a_saddle": true, "energy_kJ_per_mol": 77.5, "changing_bonds_ang": ["Si–O 2.39"]}]}, "starts_in_the_search": 10967, "doubts": ["Some of these results are doubtful; see the notes after them."], "series": ["C[Si](C)(C)[O:2][Si:1](C)(C)C with each etchant"], "structures_ang": {"the separate cluster": ["C -1.591 -2.694 0.207", "Si -0.609 -1.324 -0.591", "C -1.700 -0.279 -1.690", "C 0.818 -2.022 -1.574", "O -0.004 -0.380 0.636", "Si 0.607 1.143 0.894", "C 1.768 1.582 -0.503", "C -0.810 2.358 0.962", "C 1.515 1.102 2.523", "H -2.014 -3.367 -0.558", "H -2.425 -2.289 0.803", "H -0.955 -3.299 0.875", "H -1.131 0.549 -2.145", "H -2.123 -0.887 -2.508", "H -2.538 0.156 -1.121", "H 1.410 -1.218 -2.039", "H 1.491 -2.613 -0.930", "H 0.450 -2.683 -2.377", "H 2.197 2.587 -0.353", "H 2.601 0.862 -0.567", "H 1.241 1.580 -1.472", "H -1.361 2.378 0.007", "H -1.522 2.091 1.761", "H -0.440 3.378 1.162", "H 1.937 2.094 2.757", "H 0.840 0.818 3.346", "H 2.346 0.377 2.496"], "the reactants' complex": ["C -2.041 -0.800 -1.092", "Si -0.795 -1.428 0.143", "C -1.599 -1.828 1.775", "C 0.123 -2.899 -0.540", "O 0.314 -0.171 0.374", "Si 1.514 0.149 1.525", "C 2.427 -1.427 1.915", "C 0.686 0.838 3.045", "C 2.641 1.411 0.745", "O -0.458 2.404 -2.478", "O 1.170 0.445 -2.262", "O -2.505 1.597 -3.840", "O -0.946 2.353 0.031", "H -1.555 -0.534 -2.043", "H -2.788 -1.584 -1.299", "H -2.574 0.088 -0.716", "H -2.109 -0.945 2.194", "H -2.350 -2.624 1.639", "H -0.861 -2.182 2.513", "H 0.659 -2.634 -1.466", "H -0.586 -3.710 -0.778", "H 0.856 -3.288 0.183", "H 1.759 -2.183 2.358", "H 2.886 -1.859 1.011", "H 3.232 -1.220 2.640", "H 0.003 0.100 3.496", "H 0.105 1.744 2.806", "H 1.443 1.108 3.800", "H 2.079 2.305 0.431", "H 3.155 0.999 -0.139", "H 3.411 1.729 1.468", "H -1.273 2.100 -3.012", "H -0.735 2.463 -1.489", "H 0.231 1.640 -2.489", "H 2.106 0.700 -2.270", "H 0.974 0.206 -1.328", "H -2.962 0.896 -3.348", "H -3.175 2.285 -3.981", "H -1.885 2.294 0.267", "H -0.578 1.459 0.211"], "saddle 1": ["C -3.302 -1.403 -0.462", "Si -1.754 -1.926 0.419", "C -1.795 -1.568 2.239", "C -1.326 -3.699 0.068", "O -0.436 -1.018 -0.269", "Si 0.401 0.597 0.112", "C 1.619 -0.132 1.321", "C 0.985 0.969 -1.623", "C -1.068 1.562 0.733", "O 1.089 -2.340 -1.863", "O 1.547 2.697 0.658", "O 0.530 4.745 -0.942", "O 4.175 2.283 -0.162", "H -3.558 -0.351 -0.265", "H -3.194 -1.538 -1.550", "H -4.146 -2.028 -0.123", "H -0.845 -1.847 2.720", "H -2.002 -0.511 2.457", "H -2.598 -2.172 2.695", "H -0.353 -3.971 0.508", "H -2.096 -4.354 0.508", "H -1.290 -3.901 -1.015", "H 2.345 0.594 1.708", "H 2.170 -0.949 0.827", "H 1.075 -0.570 2.172", "H 2.069 0.795 -1.714", "H 0.791 2.021 -1.877", "H 0.474 0.337 -2.365", "H -2.023 1.095 0.457", "H -1.037 1.663 1.829", "H -1.054 2.574 0.301", "H 0.814 -3.263 -1.986", "H 1.087 -1.953 -2.753", "H 0.135 -1.567 -0.921", "H 2.490 2.595 0.397", "H 1.202 3.432 0.104", "H -0.217 5.202 -0.522", "H 0.145 4.331 -1.731", "H 4.160 1.448 -0.657", "H 4.794 2.121 0.566"], "the products' complex": ["C 3.068 2.666 0.170", "Si 1.302 2.097 0.308", "C 0.422 2.224 -1.330", "C 0.364 2.993 1.646", "O 1.420 0.468 0.752", "Si -2.097 -1.044 0.474", "C -1.431 -1.292 -1.244", "C -3.217 -2.432 1.009", "C -2.913 0.614 0.688", "O 1.873 -1.243 -2.957", "O 2.535 -1.450 -0.463", "O 1.076 -3.130 0.814", "O -0.698 -1.089 1.451", "H 3.111 3.723 -0.141", "H 3.594 2.570 1.134", "H 3.614 2.071 -0.581", "H 0.926 1.613 -2.097", "H 0.409 3.270 -1.680", "H -0.622 1.880 -1.250", "H 0.269 4.064 1.397", "H 0.878 2.912 2.617", "H -0.652 2.581 1.756", "H -2.252 -1.265 -1.978", "H -0.921 -2.265 -1.335", "H -0.715 -0.497 -1.504", "H -3.524 -2.309 2.061", "H -4.130 -2.449 0.390", "H -2.715 -3.408 0.908", "H -3.825 0.675 0.071", "H -2.238 1.430 0.384", "H -3.203 0.780 1.739", "H 0.905 -1.258 -3.039", "H 2.278 -1.404 -1.448", "H 2.184 -1.976 -3.513", "H 1.999 -2.211 -0.029", "H 2.153 -0.601 -0.009", "H 0.606 -3.781 0.270", "H 0.388 -2.484 1.102", "H -0.828 -1.027 2.411", "H 0.608 -0.016 1.047"]}, "notes_on_the_results": {"doubts": ["For saddle 1: a further imaginary mode of 133i cm⁻¹ remained, though it was pushed along that mode and relaxed again."]}, "run_times": ["search by a learned potential (OrbMol-v2) plus a model of solvation (40 atoms): 1,176 s on 32 vCPUs (AMD EPYC).", "convergence of saddles, with the descents to their ends, by B3LYP-D4 in C-PCM water, in PySCF, 4 runs (40 atoms): 817 to 3,473 s each on 16 vCPUs (AMD EPYC).", "relaxation of the lowest candidates by B3LYP-D4 in C-PCM water, in PySCF, 2 runs (40 atoms): 868 to 984 s each on 16 vCPUs (AMD EPYC).", "vibrations by B3LYP-D4 in C-PCM water, in PySCF, 3 runs (40 atoms): 1,259 to 1,431 s each on 32 vCPUs (AMD EPYC, Intel Xeon).", "search by a learned potential (OrbMol-v2) plus a model of solvation, 3 runs (13 to 27 atoms): 20 to 310 s each on 16 vCPUs (AMD EPYC, Intel Xeon).", "relaxation of the lowest candidates by B3LYP-D4 in C-PCM water, in PySCF (27 atoms): 167 s on 8 vCPUs (AMD EPYC).", "vibrations by B3LYP-D4 in C-PCM water, in PySCF (27 atoms): 449 s on 16 vCPUs (AMD EPYC).", "relaxation of the lowest candidates by B3LYP-D4 in C-PCM water, in PySCF, 3 runs (3 to 15 atoms): 17 to 107 s each on 4 vCPUs (AMD EPYC).", "vibrations by B3LYP-D4 in C-PCM water, in PySCF, 3 runs (3 to 15 atoms): 7 to 264 s each on 4 vCPUs (AMD EPYC, Intel Xeon).", "search by a learned potential (OrbMol-v2) plus a model of solvation (3 atoms): 10 s on 4 vCPUs (AMD EPYC).", "def2-TZVPD single points in PySCF, in four functionals in SMD water, and in ωB97M-V also in C-PCM and a vacuum, 3 runs (40 atoms): 1,039 to 1,124 s each on 8 vCPUs (AMD EPYC).", "ωB97M-V/def2-QZVPPD single point in SMD water, in PySCF, 3 runs (40 atoms): 338 to 461 s each on 32 vCPUs (AMD EPYC, Intel Xeon).", "def2-TZVPD single points in PySCF, in four functionals in SMD water, and in ωB97M-V also in C-PCM and a vacuum, 4 runs (3 to 27 atoms): 18 to 690 s each on 4 vCPUs (AMD EPYC).", "ωB97M-V/def2-QZVPPD single point in SMD water, in PySCF (27 atoms): 182 s on 16 vCPUs (AMD EPYC).", "ωB97M-V/def2-QZVPPD single point in SMD water, in PySCF (13 atoms): 79 s on 4 vCPUs (Intel Xeon)."]}